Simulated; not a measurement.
{"formula": "Na2SO3", "space_group": "P-3", "property": "relaxed structure and ground state", "method": {"name": "r²SCAN+D3", "program": "dft", "in_general": "The crystal is relaxed with density functional theory in a plane-wave PAW code, using r²SCAN+D3, with spin. That is r²SCAN, a meta-GGA functional, with the D3(BJ) correction for dispersion forces. DFT starts from a learned potential's guess (PET-MAD or PET-OMat) where that lies near the starting structure, and from the starting structure too where the guess goes far. A few collinear magnetic orders are tried wherever a moment survives, and the relaxation keeps the starting symmetry unless such an order lowers it. All this is at 0 K, for perfectly ordered crystals, without zero-point energy, spin–orbit coupling or a Hubbard U. D3 adds an attraction between pairs of atoms, whose strength goes by their elements and their numbers of neighbours. It is used with Becke–Johnson damping and without its three-body term. D4 has one, but its pair terms differ too, since they depend on charges and have other fitted numbers. In the binding between layers, chains or molecules, that difference outweighed the triples in about half of 38 crystals that we compared. For some elements the pairs' strength can change abruptly with the number of neighbours, which put steps of up to 75 meV per atom in the energies of their measured crystals as we scaled the cells. Such steps turned up with Cr, Mn, Fe, Co, Ni, Ge, Mo, Tc, Ru, Pd, In, Sn, W, Re, Tl and Pb, though seldom with some of them."}, "values": {"volume_Å3_per_atom": 12.66, "density_g_per_cm3": 2.75, "formation_energy_eV_per_atom": -1.86, "band_gap_eV": 5.41, "least_direct_gap_eV": 5.7, "magnetic_order": "none"}, "structure": {"cell": {"a": 5.42, "c": 5.974}, "sites": [["Na", "1a", 0, 0, 0], ["Na", "1b", 0, 0, 0.5], ["Na", "2d", "1/3", "2/3", 0.1585], ["S", "2d", "1/3", "2/3", 0.6616], ["O", "6g", 0.12, 0.38, 0.7661]], "relaxed_in": "r²SCAN+D3", "starting_structure": "a calculated one from the Materials Project", "before_relaxation": {"space_group": "P-3", "cell": {"a": 5.523, "c": 6.199}, "sites": [["Na", "1a", 0, 0, 0], ["Na", "1b", 0, 0, 0.5], ["Na", "2d", "1/3", "2/3", 0.1659], ["S", "2d", "1/3", "2/3", 0.6649], ["O", "6g", 0.1208, 0.3823, 0.7652]]}}, "notes_on_the_results": {"notes": ["Relaxed Na₂SO₃: space group P-3, 12 atoms in the primitive cell, 12.66 Å³ per atom, 2.75 g/cm³", "Neighbours: Na1 has 6 O at 2.30 Å [NaO₆ octahedron, angles 87 to 93°]. Na2 has 6 O at 2.42 Å [NaO₆ octahedron, angles 81 to 99°]. Na3 has 6 O (3 at 2.38 and 3 at 2.73 Å) and 2 S at 2.97 and 3.01 Å [3 more O at 3.13 Å]. S has 3 O at 1.53 Å and 2 Na at 2.97 and 3.01 Å. O has 1 S at 1.53 Å and 4 Na (3 at 2.30 to 2.42 and 1 at 2.73 Å). The shortest Na–Na distance is 2.99 Å.", "Formation energy: −1.860 eV per atom, from bcc Na (space group Im-3m), orthorhombic S₈ (space group Fddd) and O₂ molecules.", "Magnetism: no moments survive from a start with parallel spins.", "Band gap (r²SCAN+D3): 5.41 eV, indirect, from A to a point near k = (0.33, 0.33, 0.13). The least direct gap is 5.70 eV, at a point near k = (0.29, 0.32, 0.15). Here k is in the reciprocal axes of the conventional cell."]}, "run_times": {"this_calculation": ["r²SCAN+D3 single point, 2 runs (12 atoms): 12 s (72 k-points, spin-polarised) and 16 s (324 k-points) on 4 vCPUs (Intel Xeon).", "r²SCAN+D3 relaxation (12 atoms, 72 k-points, 6 steps): 13 s on 4 vCPUs (Intel Xeon).", "r²SCAN+D3 single point with band energies, 3 runs (12 atoms, 72 k-points): from 7 s (bands at 90 k-points) to 11 s (bands at 26 k-points) on 4 vCPUs, summing to 26 s.", "s-dftd3, D3 dispersion energies at several volumes (12 atoms): 1 s on 4 vCPUs (AMD EPYC).", "Together these used 4.5 vCPU-minutes."]}}